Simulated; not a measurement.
{"formula": "SbSBr", "space_group": "Pnma", "property": "relaxed structure and ground state", "method": {"name": "vdW-DF-cx", "program": "VASP 6.6.1", "in_general": "The crystal is relaxed with density functional theory in VASP, a plane-wave PAW code, using vdW-DF-cx, a nonlocal van der Waals functional, with spin. DFT starts from a learned potential's guess (PET-MAD or PET-OMat) where that lies near the starting structure, and from the starting structure too where the guess goes far. A few collinear magnetic orders are tried wherever a moment survives, and the relaxation keeps the starting symmetry unless such an order lowers it. All this is at 0 K, for perfectly ordered crystals, without zero-point energy, spin–orbit coupling or a Hubbard U. VASP gives the energies, forces and stresses, and our own optimiser moves the atoms and the cell, with the stress corrected for the finite cutoff."}, "structure": {"cell": {"a": 8.161, "b": 3.924, "c": 9.746}, "sites": [["Sb", "4c", 0.1266, 0.25, 0.1324], ["S", "4c", 0.3349, 0.25, 0.4506], ["Br", "4c", 0.0151, 0.25, 0.6754]], "relaxed_in": "vdW-DF-cx", "starting_structure": "a measured one from the Crystallography Open Database", "before_relaxation": {"space_group": "Pnma", "cell": {"a": 8.178, "b": 3.934, "c": 9.7}, "sites": [["Sb", "4c", 0.1231, 0.25, 0.1321], ["S", "4c", 0.337, 0.25, 0.4518], ["Br", "4c", 0.0132, 0.25, 0.6768]]}}, "values": {"volume_Å3_per_atom": 26.01, "density_g_per_cm3": 4.97, "formation_energy_eV_per_atom": -0.483, "band_gap_eV": 1.62, "least_direct_gap_eV": 1.77, "magnetic_order": "none"}, "measured": ["Measured at an unlisted temperature: a = 8.178 Å, b = 3.934 Å and c = 9.700 Å (Inushima, Journal of Physics and Chemistry of Solids 60, 587, 1999; COD 1521208). The relaxed volume is the same. In the measured cell, the relaxed fractional coordinates put every atom within 0.03 Å of its measured place."], "notes_on_the_results": {"notes": ["Relaxed SbSBr: space group Pnma, 12 atoms in the primitive cell, 26.01 Å³ per atom, 4.97 g/cm³", "Neighbours: Sb has 3 S (1 at 2.52 and 2 at 2.66 Å) and 2 Br at 2.95 Å. S has 3 Sb (1 at 2.52 and 2 at 2.66 Å). Br has 2 Sb at 2.95 Å (83° apart). The shortest Sb–Sb distance is 3.85 Å.", "The strongest bonds, judged by their lengths, form chains, and the shortest contact between those is S–Br at 3.41 Å.", "Formation energy: −0.483 eV per atom, from rhombohedral Sb (space group R-3m), orthorhombic S₈ (space group Fddd) and solid Br₂ (space group Cmce).", "Magnetism: no moments survive from a start with parallel spins.", "Band gap (vdW-DF-cx): 1.62 eV, indirect, from a point near k = (0, 0.2, 0) to a point near k = (0.25, 0, 0.33). The least direct gap is 1.77 eV, at a point near k = (0.25, 0, 0.33). Here k is in the reciprocal axes of the conventional cell."]}, "run_times": {"this_calculation": ["VASP, vdW-DF-cx single point (12 atoms, 16 k-points, spin-polarised, light settings): 50 s on 16 vCPUs (Intel Xeon).", "The learned potential PET-OMat, finite-difference Hessian to precondition DFT's relaxation, 2 runs (12 atoms): 8 to 10 s each on 4 vCPUs (AMD EPYC).", "VASP, vdW-DF-cx relaxation, 2 runs (12 atoms): 3.9 min (16 k-points, 8 steps) and 6.6 min (72 k-points, 3 steps) on 16 vCPUs.", "VASP, vdW-DF-cx single point with band energies (12 atoms, 36 k-points, bands at 101 k-points): 6.6 min on 16 vCPUs (AMD EPYC).", "Together these used 4.8 vCPU-hours."]}}